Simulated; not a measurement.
{"property": "capture of carriers at a defect's level", "host": "monoclinic HfO₂", "formula": "HfO2", "space_group": "P2_1/c", "defect": "In on a site of Hf next to a vacancy of O", "symbol": "In_Hf–v_O", "level": "(+1/0)", "lies_on": "site 2 of O's 2 kinds (3 Hf at a mean 2.08 Å in the crystal)", "series": ["Capture at the levels of In_Hf–v_O in monoclinic HfO₂", "Capture at the (+1/0) level of In_Hf in monoclinic HfO₂, alone and with a neighbouring defect", "Capture at the (+1/0) level of v_O in monoclinic HfO₂, alone and with a neighbouring defect"], "method": "Every value is calculated by DFT, and not measured, in our plane-wave PAW DFT code. Each is under its method's name: the screened hybrid HSE06; DD-r²SCAN, which is r²SCAN with a share of 1/ε∞ = 0.22 of unscreened exact exchange; the middle-range hybrid HISS; or plain r²SCAN, whose gap is too narrow. The cell has 144 sites, on r²SCAN's lattice, with one mean-value k-point and smooth cutoffs centred on 510 eV (HSE06 and HISS) and 540 eV (DD-r²SCAN and r²SCAN). Each charge's start came from a search of many sites, shapes and spins in r²SCAN and HSE06, on an earlier build. HSE06 relaxed those starts. To find two states that a downhill path joins, one charge's structure is then given the other charge and relaxed. Each method relaxed both states at those spins, and followed each along the line through the minima, with closed shells kept unpolarised. Lower electronic states were searched for at both minima's structures, and not at the other points. The points take a looser SCF tolerance than the default, which moved a test's energy by under 0.2 meV. Where the carrier leaves its orbital on the defect, the difference of the two curves is extended as a straight line. Levels have Kumagai and Oba's correction (Phys. Rev. B 89, 195205), and count from that method's own band edges. The ions beyond the cell are added, as a second vibration that a point charge displaces, to the relaxation energies, Huang–Rhys factors, light, barriers and cross-sections. Cross-sections follow Alkauskas, Yan and Van de Walle (Phys. Rev. B 90, 075202), on each method's anharmonic curves. All take HSE06's electron–phonon coupling with the bands within 26 meV of the edge, uncorrected for the cell's charge, and a point charge's Sommerfeld factor at HSE06's harmonic mean mass. That analysis is by our own code. There is no spin–orbit coupling, dispersion term, vibrational entropy or narrowing of the gap by vibrations.", "lab_check": {"result": "This kind missed most of the marks that were set before it was compared with measurements. Only its levels passed. The figures are HSE06's, mostly for Si, Ge and GaN, and no gate oxide or silicon nitride was checked.", "levels": "Passed in HSE06 and DD-r²SCAN, and missed in the other two. 55 of 57 were found, and missed by 0.13 eV on average (10% of the gap), and by up to 0.67. DD-r²SCAN's missed by 0.13, HISS's by 0.18 and r²SCAN's by 0.28. Differences within a host missed by 0.14 eV, which is 90% of their mean size, though those over 0.2 eV had the right sign in 93% of pairs. The only three in oxides (Ga₂O₃ and ZnO) were all about 0.4 eV too shallow (34 to 71% of their depth). HSE06's gaps of GaN and AlN are 8% too narrow, and the other hybrids' 5 to 16% too wide. Oxides' gaps may be further off.", "relaxation_energies": "Missed. 20 were too large by 0.17 eV on average (53% of the measured mean), as an offset and not a factor, and the other hybrids' were larger still. In GaN about 0.07 eV of that comes from how the measured ones are defined. Changes within a host were good to 28%, and those over 0.1 eV had the right sign in 96% of pairs. Ten phonon energies were 37% too low, largely as they leave out the ions beyond the cell.", "light": "Missed. All 16 energies were too low, by 0.45 eV on average (17%; DD-r²SCAN's missed by 12% and HISS's by 11%) and by up to 1.3 in ZnO, though changes over 0.2 eV within a host all had the right sign. Ten widths in GaN were within 11% on average, but their order was unreliable.", "cross_sections": "Missed badly. 30 of 44 got a value. The 16 that release under three times their relaxation energy were off by a median factor of 10, and by up to 10⁵. The other 14 were off by a median factor of about 6,000, and by up to 10¹⁰ or more, nearly all too low, as were all 7 at attractive centres.", "barriers": "Missed. The cross-sections' own had a value for only 11, which missed by 0.02 eV on average, or as much as their size. Of the 16 classical barriers on the curves, 8 were under 0.1 eV, and the rest were 0.12 to 2.3 eV. So a high barrier or a small cross-section here doesn't show that the real capture is slow."}, "known_error": "A random sample, of 69 levels of 25 defects, was repeated in HSE06 in a cell about twice as large, at one k-point. In gaps over 2 eV the levels moved by 0.3% of the gap on average, the relaxation energies by 1.5% of their mean and the barriers by 5% of theirs. In narrower gaps those were 1.3%, 7% and 27%, the last mostly in a few cases. Cross-sections typically moved under twofold, but at worst by over 10⁵ (in Ge). By the later, fuller set of those repeats, about one in nine distances between the minima, and one in seven Huang–Rhys factors, moved by 10% or more. Searching 26 crossings in all coordinates changed their barriers by about 20% of their mean, and lowered 5 by over 0.1 eV. In a small cell, VASP's HSE06 repeated 172 sums of the two relaxation energies to 0.3% of their mean in the wider gaps, and to 0.5% in the narrower. In one more it ended in another electronic state, and was 55% higher. A barrier that rests on an extended curve is rough. Searching 61 defects again, with three times the random moves, found a lower state at 7 of their 183 stable charges (4%).", "definitions": "Q is the mass-weighted distance along the straight line from the higher charge's minimum (x = 0) to the lower's (x = 1). A charge's relaxation energy is its energy at the other's structure above its own minimum. Its phonon energy is from the cell's curvature along Q about that minimum, and its Huang–Rhys factor counts the phonons in its relaxation. A barrier on the curves is the least classical energy at which the two states meet, with the carrier at its band's edge. Tunnelling or a crossing off the line can make a real activation energy far lower, and a repulsive centre's field adds to it. Marcus's is (released − λ)²/4λ, for the mean relaxation energy λ, where the two are within twofold. A capture is inverted if it releases more than the final charge's relaxation energy. Light's energies are vertical ones, between the level and that band's edge. They're given where they lie in the gap and both charges keep the carrier on the defect, and don't show that it glows. A width is at half height, for a Gaussian. It takes one vibration along the line for all those in the cell, and so is narrower than they would give wherever soft and stiff ones both take part. A cross-section is for direct capture by many phonons alone, into one final structure, and is the coefficient over √(3kT/m), with the density-of-states mass. It leaves out capture through excited or hydrogen-like states, other vibrations, Auger capture and light, so a real one can be far larger. The carrier is taken to be in its band, though many oxides trap holes by themselves. A host's atom between the sites, with an empty site beside it, has sometimes just swung aside by about 1 Å, with its bonds whole. A small v is a vacancy.", "notes_with_values_in_HSE06_unless_they_name_another_method": ["In this host HSE06 traps a hole with no defect, about 0.11 eV from its band's edge. So a defect binds one only by as much as its level is deeper than that.", "Some of these results are doubtful; see the notes after them."], "band_gap_eV": {"HSE06": 5.72, "DD-r²SCAN": 6.58, "HISS": 6.58, "r²SCAN": 4.59}, "level_above_valence_band_eV": {"HSE06": 3.8, "DD-r²SCAN": 4.23, "HISS": 4.47, "r²SCAN": 2.96}, "distance_between_the_minima_u½Å": {"HSE06": 4.46, "DD-r²SCAN": 4.38, "HISS": 4.4, "r²SCAN": 4.42}, "longest_move_of_an_atom_Å": {"HSE06": 0.32, "DD-r²SCAN": 0.31, "HISS": 0.31, "r²SCAN": 0.32}, "part_of_each_relaxation_energy_from_ions_beyond_the_cell_eV": 0.28, "states": [{"charge": 1, "net_spin_μB": 0, "structure_in_HSE06": "One In lies on a 7-fold site of Hf, with 6 O at 2.09 to 2.25 Å. A 3-fold site of O is empty, 2.20 Å from the In.", "relaxation_energy_eV": {"HSE06": 1.43, "DD-r²SCAN": 1.46, "HISS": 1.52, "r²SCAN": 1.33}, "phonon_energy_meV": {"HSE06": 22, "DD-r²SCAN": 23, "HISS": 24, "r²SCAN": 22}, "Huang_Rhys_factor": {"HSE06": 54.0, "DD-r²SCAN": 54.0, "HISS": 56.0, "r²SCAN": 52.0}}, {"charge": 0, "net_spin_μB": 1, "structure_in_HSE06": "One In lies on a 7-fold site of Hf, with 6 O at 2.11 to 2.50 Å. A 3-fold site of O is empty, 1.87 Å from the In.", "relaxation_energy_eV": {"HSE06": 1.37, "DD-r²SCAN": 1.42, "HISS": 1.47, "r²SCAN": 1.28}, "phonon_energy_meV": {"HSE06": 22, "DD-r²SCAN": 23, "HISS": 23, "r²SCAN": 22}, "Huang_Rhys_factor": {"HSE06": 52.0, "DD-r²SCAN": 53.0, "HISS": 54.0, "r²SCAN": 50.0}}], "electron_capture": {"reaction": "In_Hf–v_O(+1) + e⁻ → In_Hf–v_O(0)", "centre": "attractive", "energy_released_eV": {"HSE06": 1.92, "DD-r²SCAN": 2.35, "HISS": 2.11, "r²SCAN": 1.63}, "barrier_rests_on_an_extended_curve_in": "r²SCAN", "barrier_on_the_curves_eV": {"HSE06": 0.07, "DD-r²SCAN": 0.2, "HISS": 0.09, "r²SCAN": 0.03}, "Marcus's_barrier_eV": {"HSE06": 0.05, "DD-r²SCAN": 0.14, "HISS": 0.06, "r²SCAN": 0.02}, "emitted_light_eV": {"HSE06": 0.56, "DD-r²SCAN": 0.93, "HISS": 0.64, "r²SCAN": 0.35}, "its_width_at_0_K_eV": {"DD-r²SCAN": 0.5, "HISS": 0.51}, "absorbed_light_that_frees_the_carrier_eV": {"HSE06": 3.35, "DD-r²SCAN": 3.81, "HISS": 3.63, "r²SCAN": 2.96}, "doubts_on_the_cross_section": "A value over 2.7e-14 cm² passes what s-wave scattering allows at 300 K, so it only shows that the capture is very fast.", "direct_multiphonon_cross_section_at_300_K_cm²": {"HSE06": 1.6e-14, "DD-r²SCAN": 6.7e-16, "HISS": 1e-14, "r²SCAN": 5.2e-14}, "its_range_among_the_hybrids_in_decades": 1.4, "in_HSE06": {"coupling_eV_per_u½Å": 0.014, "coupling_taken_at": "In_Hf–v_O(0)", "Sommerfeld_factor_at_300_K": 10.0, "coefficient_at_300_K_cm³_per_s": 1.5e-07, "cross_section_cm²": {"150 K": 1.8e-14, "450 K": 1.7e-14}, "its_activation_energy_near_300_K_eV": 0.0}}, "hole_capture": {"reaction": "In_Hf–v_O(0) + h⁺ → In_Hf–v_O(+1)", "centre": "neutral", "energy_released_eV": {"HSE06": 3.8, "DD-r²SCAN": 4.23, "HISS": 4.47, "r²SCAN": 2.96}, "barrier_on_the_curves_eV": {"HSE06": 1.24, "DD-r²SCAN": 1.67, "HISS": 1.76, "r²SCAN": 0.61}, "Marcus's_barrier_eV": {"HSE06": 1.03, "DD-r²SCAN": 1.35, "HISS": 1.47, "r²SCAN": 0.52}, "emitted_light_eV": {"HSE06": 2.37, "DD-r²SCAN": 2.77, "HISS": 2.94, "r²SCAN": 1.62}, "its_width_at_0_K_eV": {"HSE06": 0.51, "DD-r²SCAN": 0.52, "HISS": 0.53, "r²SCAN": 0.5}, "absorbed_light_that_frees_the_carrier_eV": {"HSE06": 5.16, "DD-r²SCAN": 5.65, "HISS": 5.93, "r²SCAN": 4.24}, "doubts_on_the_cross_section": "The coupling along the line is very weak, as it is where symmetry forbids it, so other vibrations, or a band just past the edge, may carry the capture.", "direct_multiphonon_cross_section_at_300_K_cm²": {"HSE06": "under 1e-24", "DD-r²SCAN": "under 1e-24", "HISS": "under 1e-24", "r²SCAN": 1.2e-22}, "in_HSE06": {"coupling_eV_per_u½Å": 0.0014, "coupling_taken_at": "In_Hf–v_O(+1)", "Sommerfeld_factor_at_300_K": 1.0}}, "agreement_between_methods": {"the_level_lies": {"in the gap's upper half": "HSE06, DD-r²SCAN, HISS and r²SCAN"}, "the_lower_barrier_on_the_curves_is": {"the electron's": "HSE06, DD-r²SCAN, HISS and r²SCAN"}, "the_electron's_capture_is": {"inverted": "HSE06, DD-r²SCAN, HISS and r²SCAN"}, "the_hole's_capture_is": {"inverted": "HSE06, DD-r²SCAN, HISS and r²SCAN"}, "range_of_λ_among_the_hybrids_as_percent_of_its_mean": 7}, "atoms_in_HSE06": {"orbital_that_takes_the_carrier": "By Löwdin's projections at x = 0.5 and one k-point, which can make like atoms differ, it has 33% on In1 (mostly p), 16% on Hf1 (mostly d), 14% on Hf2 (mostly d) and 6% on O4 (mostly p), and 2% on the half of the atoms that is furthest from the defect.", "bonds_and_near_distances_that_change_most_Å_from_+1_to_0": ["Hf1–In1 4.254 → 3.852", "Hf2–In1 3.536 → 3.252", "O7–In1 2.252 → 2.502", "O5–In1 2.153 → 2.315", "Hf4–O3 2.404 → 2.251", "Hf2–Hf1 3.789 → 3.636", "Hf3–O4 2.119 → 2.036", "O11–Hf1 2.027 → 2.089", "O2–In1 2.121 → 2.180"], "shortest_distances_between_a_vacancy's_neighbours_Å": ["Hf–In 3.54 → 3.25 (3.31 in the perfect crystal)", "Hf–Hf 3.79 → 3.64 (3.41 in the perfect crystal)", "Hf–In 4.25 → 3.85 (3.91 in the perfect crystal)"], "columns": "atom | place at x = 0, in Å from the defect's middle | move to x = 1, in Å | moments at x = 0 and 1, in μB | Bader charges likewise", "nearest_atoms": ["In1 | 0.93 0.56 0.14 | -0.28 -0.16 -0.05 | 0.00 0.30 | 1.99 1.55", "O1 | -0.43 1.94 0.91 | 0.03 0.10 -0.03 | 0.00 0.04 | -1.34 -1.33", "O2 | 1.47 -0.94 1.54 | 0.02 -0.03 0.03 | 0.00 0.04 | -1.37 -1.37", "O3 | -2.88 -1.00 -0.93 | -0.17 -0.04 -0.07 | 0.00 0.03 | -1.43 -1.45", "O4 | 0.01 1.11 -1.71 | -0.01 0.05 -0.15 | 0.00 0.07 | -1.34 -1.34", "O5 | 2.44 1.69 -0.90 | -0.08 -0.06 0.02 | 0.00 0.00 | -1.39 -1.40", "O6 | 1.90 -1.05 -1.08 | 0.02 -0.04 -0.01 | 0.00 0.02 | -1.38 -1.39", "O7 | 1.99 1.62 1.82 | -0.02 -0.01 0.01 | 0.00 0.00 | -1.39 -1.39", "Hf1 | -2.22 -2.24 0.67 | 0.06 0.07 -0.05 | 0.00 0.16 | 2.73 2.67", "Hf2 | -1.70 0.19 -2.19 | 0.01 -0.04 0.04 | 0.00 0.15 | 2.74 2.67", "O8 | -1.29 -1.27 2.27 | -0.03 -0.07 0.09 | 0.00 0.02 | -1.38 -1.38", "O9 | -0.37 -3.04 0.75 | 0.01 -0.03 0.03 | 0.00 0.01 | -1.37 -1.38", "O10 | -0.52 -1.41 -2.69 | 0.00 -0.03 -0.01 | 0.00 0.01 | -1.37 -1.38", "Hf3 | 1.22 2.67 -2.48 | 0.01 0.00 0.00 | 0.00 0.01 | 2.78 2.77", "Hf4 | -3.88 -2.53 -2.49 | 0.01 0.02 0.01 | 0.00 0.01 | 2.77 2.77", "O11 | -3.19 -3.63 1.78 | 0.03 0.03 -0.02 | 0.00 0.01 | -1.39 -1.40"]}, "curves_in_HSE06": {"columns": "x | Q in u½Å | the cell's energy in eV above its own minimum, of In_Hf–v_O(+1) | of In_Hf–v_O(0). Brackets mark a point that the curve leaves out, as one charge's electrons are changing their state there or before it, and a dash one that wasn't obtained.", "points": ["-1.40 | -6.26 | 2.616 | –", "-1.05 | -4.67 | 1.413 | –", "-0.70 | -3.12 | 0.610 | (2.497)", "-0.35 | -1.54 | 0.146 | 1.868", "0.00 | 0.00 | 0.000 | 1.082", "0.25 | 1.12 | 0.074 | 0.624", "0.50 | 2.23 | 0.292 | 0.283", "0.75 | 3.35 | 0.649 | 0.072", "1.00 | 4.46 | 1.143 | 0.000", "1.35 | 6.02 | 2.054 | 0.147", "1.70 | 7.60 | 3.224 | 0.607", "2.06 | 9.19 | 4.636 | 1.404", "2.44 | 10.86 | 6.315 | 2.599"]}, "repeats": {"HSE06_in_96_sites_at_one_k_point": {"level_above_valence_band_eV": 3.79, "distance_u½Å": 4.49, "relaxation_energies_eV": [1.44, 1.37], "barriers_eV": {"electron": 0.07, "hole": 1.2}, "sum_of_that_cell's_own_two_relaxation_energies_at_those_structures_eV": {"HSE06 in our DFT code": 2.156, "HSE06 in VASP 6.6.1, at 600 eV": 2.15, "the RPA on HSE06's orbitals, in our DFT code, for which one k-point is rough, above all in a narrow gap": 2.185}}, "HSE06_in_288_sites_at_one_k_point": {"level_above_valence_band_eV": 3.8, "distance_u½Å": 4.6, "relaxation_energies_eV": [1.43, 1.37], "barriers_eV": {"electron": 0.07, "hole": 1.25}, "cross_sections_at_300_K_cm²": {"electron": 1.7e-14, "hole": "under 1e-24"}}}, "host_crystal": {"primitive_cell_Å": ["5.1136 0.0000 -0.0068", "0.0000 5.1816 0.0000", "-0.8647 0.0000 5.2237"], "supercell_matrix": [[-1, 2, -1], [1, 2, 1], [2, -1, -1]], "nearest_image_Å": 12.4, "means_over_directions_in_r²SCAN": {"optical_permittivity": 4.55, "static_permittivity": 17.6, "mean_longitudinal_optical_phonon_meV": 83}, "masses_of_one_band_and_valley_in_HSE06": {"electron": {"density_of_states": 1.6, "harmonic_mean": 1.3}, "hole": {"density_of_states": 3.1, "harmonic_mean": 2.7}}}, "notes_on_the_results": {"notes_with_values_in_HSE06_unless_they_name_another_method": ["In_Hf–v_O(0) is never the lowest charge (a negative U), by at least 0.26 eV: +1 and -1 are equal at 3.54 eV from the valence band's edge."]}, "run_times": ["HSE06 relaxation and search for lower electronic states in our DFT code, 3 runs (143 atoms): 27 to 34 s each on one H200.", "HSE06 in our DFT code: both charges' relaxations, the points of both curves, and the searches for lower electronic states, 3 runs (95 to 287 atoms): 159 to 695 s each on one H200.", "HSE06 relaxation of the perfect supercell, and band edges in the primitive cell, in our DFT code, 3 runs (96 to 288 atoms): 12 to 42 s each on one H200.", "HSE06 electron–phonon couplings with the band edges in our DFT code, 2 runs (143 to 287 atoms): 156 to 594 s each on one H200.", "DD-r²SCAN in our DFT code: both charges' relaxations, the points of both curves, and the searches for lower electronic states (143 atoms): 277 s on one H200.", "DD-r²SCAN relaxation of the perfect supercell, and band edges in the primitive cell, in our DFT code (144 atoms): 17 s on one H200.", "HISS in our DFT code: both charges' relaxations, the points of both curves, and the searches for lower electronic states (143 atoms): 288 s on one H200.", "HISS relaxation of the perfect supercell, and band edges in the primitive cell, in our DFT code (144 atoms): 49 s on one H200.", "r²SCAN in our DFT code: both charges' relaxations, the points of both curves, and the searches for lower electronic states (143 atoms): 879 s on 32 vCPUs (AMD EPYC).", "r²SCAN relaxation of the perfect supercell, and band edges in the primitive cell, in our DFT code (144 atoms): 20 s on 32 vCPUs (AMD EPYC).", "two points in the RPA on HSE06's orbitals in our DFT code, in the small cell, 2 runs (95 atoms): 258 to 433 s each on one H200."]}